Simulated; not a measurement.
{"material": "amorphous Ti₀.₈Er₀.₂O₁.₆₃N₀.₁₈ on monolayer MoS₂", "family": "amorphous insulators on monolayer channels", "design": {"channel": "MoS2", "host": "Ti", "guest": "Er", "share": 0.2, "nitrogen": 0.1}, "what": "one periodic stack of amorphous Ti₀.₈Er₀.₂O₁.₆₃N₀.₁₈ and monolayer MoS₂, with two interfaces", "formula": "Er8Mo12Ti33H8N8O70S24", "method": "A stack is periodic, with one perfect trigonal prismatic sheet of 12 formula units between the two faces of a film of the insulator. The film was melted and quenched alone by the learned potential PET-MAD, with every mass set to 25 u, and four hydrogens on each face, which extra anions balance (two H₂O in an oxide). Restraints kept it within 21 Å, the anions apart, and each hydrogen on an anion near its face. That potential, with D3's dispersion, laid the sheet on the film and set the stack's height. Then r²SCAN+rVV10 relaxed its atoms for up to about eight steps at Γ, and r²SCAN at one other k-point lined up the sheet and the film's middle by the potentials at their atoms. The insulator's edges are medians over 6 cells of the glass alone, which PET-MAD quenched and r²SCAN relaxed. They are from PBE0 with 1/ε∞ of exact exchange, in one snapshot of PET-MAD's zero-point and 300 K vibrations. The sheet is cut from the 2H crystal, as r²SCAN+rVV10 relaxes that. Its edges are the free sheet's in HSE06, each moved as spin–orbit coupling moves r²SCAN's. The code is our DFT code, but for the crystal, the spin–orbit shifts and the glass's ε∞, which are VASP's.", "check_against_measurements": {"summary": "This method failed its check, against 20 barriers for holes by photoemission on MoS₂ and WS₂ of one or more layers. A change of insulator was 1.31 eV off (root mean square), where 0.5 was allowed and predicting no change gives 1.28. The values were 1.0 eV off, and the worst, one each of TiO₂ and ZnO, 2.5 eV. Three changes of channel on silica were 0.95 eV off, against 0.57. Six conduction edges by internal photoemission were from 0.4 eV too low to 1.4 eV too high. These figures are from before hydrogen was tethered to the anions in the melt. The channel's gap, which the barrier for electrons subtracts, is unchecked, as are the density, the permittivity and the bonds.", "properties": {}}, "known_limit": "Where our DFT code holds a lanthanide's 4f shell in the core, it uses pslibrary's PAW files with an added f projector. That projector was set by agreement with VASP, so a repeat in VASP isn't wholly independent.", "caveats": ["The barriers rest on the dipoles of the film's faces, which the potential and the assumed amount of hydrogen set, and the standard errors leave that out. The potential feels no long-range field, and nothing keeps a film unpolarised. So a stack's barriers are for the film's middle, between faces whose own can differ by 2 eV. An insulator that is grown on a sheet may meet it quite differently, and its screening of the sheet's gap isn't included.", "A stack has a gap if r²SCAN gives it over 0.3 eV at its one k-point. The others are averaged in, and the mean is unsound if they are the majority.", "The learned potential treated Er as Y. DFT has Er with its 4f shell in the core, so the edges leave out any 4f levels.", "By our own rule, a cell is partly crystallised if its cations' strongest Bragg peak is over half a perfect crystal's. Glassy ones have 0.15 to 0.4 of it, and some lie between.", "The hybrid's gaps of these glasses can miss those of real films by about 2 eV either way. Silica's is 9.9 eV against a measured 8.9 (Afanas'ev and Stesmans, 2000).", "The quick quench leaves defects in some films, such as molecules of water, or silicon with under four anions."], "against_photoemission": "This very pair wasn't compared. In the check's TiO₂ on monolayer MoS₂, the barrier for holes is within 0.1 eV of one group's measured value. In the check's TiO₂ on multilayer MoS₂, the barrier for holes is 2.49 eV above one group's measured value. Those two groups' measurements conflict by about 2.5 eV, once the calculated change with thickness is allowed for. Nitrogen moves the valence edge, and this design may miss by another amount.", "this_stack": {"electron_barrier_ev": 0.616, "hole_barrier_ev": 1.362, "r2scan_gap_at_one_k_point_ev": 2.018}, "mean_of_all_stacks": {"electron_barrier_ev": 0.804, "hole_barrier_ev": 1.172, "percent_with_a_gap": 93.75}, "partly_crystallised": false, "strongest_bragg_peak_of_the_cations": 0.31, "closest_pair_across_without_hydrogen": {"atoms": "S–O", "angstrom": 2.97}, "hydrogens_on_no_anion": 0, "oxygens_with_two_or_more_hydrogens": 0, "quench_ps": 14.7, "structure_from_learned_potential": {"lattice_angstrom": [[11.0, 0.0, 0.0], [-5.5, 9.526, 0.0], [0.0, 0.0, 23.546]], "sites_fractional": [["Mo", 0.162, 0.6581, 0.0705], ["S", 0.8295, 0.3252, 0.0039], ["S", 0.8291, 0.3254, 0.1357], ["Mo", 0.3298, 0.9924, 0.0706], ["S", 0.997, 0.66, 0.0044], ["S", 0.9959, 0.6575, 0.1365], ["Mo", 0.1635, 0.158, 0.0709], ["S", 0.8318, 0.8252, 0.006], ["S", 0.8306, 0.8255, 0.1374], ["Mo", 0.3278, 0.4897, 0.0719], ["S", 0.9966, 0.1579, 0.0048], ["S", 0.9969, 0.1599, 0.1368], ["Mo", 0.4955, 0.825, 0.0716], ["S", 0.1634, 0.4918, 0.0047], ["S", 0.1607, 0.4916, 0.1368], ["Mo", 0.4968, 0.3246, 0.0702], ["S", 0.163, 0.9922, 0.0049], ["S", 0.1643, 0.9925, 0.1372], ["Mo", 0.6633, 0.658, 0.0715], ["S", 0.3291, 0.3249, 0.0048], ["S", 0.3311, 0.3235, 0.1366], ["Mo", 0.8302, 0.9918, 0.0711], ["S", 0.4935, 0.6565, 0.0074], ["S", 0.4958, 0.6581, 0.1378], ["Mo", 0.6625, 0.1587, 0.07], ["S", 0.3297, 0.8252, 0.0048], ["S", 0.3282, 0.8254, 0.1368], ["Mo", 0.8298, 0.492, 0.0699], ["S", 0.4957, 0.1582, 0.004], ["S", 0.4968, 0.1589, 0.1361], ["Mo", 0.9979, 0.8254, 0.0713], ["S", 0.6625, 0.4929, 0.0042], ["S", 0.6635, 0.4907, 0.1363], ["Mo", 0.9958, 0.3254, 0.0702], ["S", 0.6627, 0.9903, 0.0051], ["S", 0.6631, 0.9933, 0.1368], ["O", 0.8719, 0.107, 0.3932], ["O", 0.9721, 0.3669, 0.3733], ["N", 0.9122, 0.5654, 0.6507], ["O", 0.5069, 0.054, 0.4387], ["N", 0.6003, 0.8622, 0.4245], ["Er", 0.7585, 0.7329, 0.7344], ["Er", 0.4074, 0.2364, 0.595], ["Ti", 0.2515, 0.252, 0.7636], ["Ti", 0.8912, 0.7742, 0.366], ["Ti", 0.5027, 0.4891, 0.8132], ["Ti", 0.7882, 0.2455, 0.3782], ["O", 0.428, 0.4291, 0.3801], ["Ti", 0.6078, 0.8264, 0.5083], ["O", 0.2161, 0.0382, 0.6364], ["Ti", 0.1923, 0.8903, 0.5787], ["O", 0.6154, 0.3254, 0.6492], ["O", 0.6676, 0.0778, 0.3326], ["Ti", 0.8037, 0.3745, 0.6593], ["O", 0.7206, 0.1282, 0.6543], ["O", 0.1156, 0.5622, 0.7196], ["N", 0.6875, 0.6663, 0.6426], ["Ti", 0.4153, 0.8599, 0.4148], ["O", 0.2055, 0.7956, 0.7701], ["O", 0.3171, 0.1136, 0.4055], ["O", 0.4421, 0.5056, 0.8856], ["O", 0.6887, 0.4685, 0.4432], ["O", 0.9948, 0.5883, 0.8543], ["Ti", 0.7315, 0.3933, 0.5042], ["O", 0.7897, 0.8577, 0.5087], ["N", 0.7806, 0.5727, 0.5397], ["Ti", 0.6204, 0.9342, 0.6604], ["O", 0.4267, 0.8419, 0.5069], ["Ti", 0.7026, 0.9394, 0.3572], ["O", 0.4265, 0.2984, 0.8003], ["Ti", 0.067, 0.9928, 0.8198], ["O", 0.4406, 0.4523, 0.583], ["O", 0.0774, 0.1564, 0.7051], ["O", 0.8868, 0.207, 0.7611], ["O", 0.3759, 0.3081, 0.4886], ["O", 0.7574, 0.9417, 0.7055], ["Ti", 0.51, 0.6474, 0.408], ["O", 0.1841, 0.9827, 0.5125], ["O", 0.855, 0.916, 0.3298], ["O", 0.9684, 0.8457, 0.6932], ["Ti", 0.6762, 0.4958, 0.3571], ["N", 0.5762, 0.4869, 0.2896], ["O", 0.6493, 0.7655, 0.9084], ["Ti", 0.046, 0.6801, 0.7122], ["O", 0.5951, 0.5062, 0.7395], ["O", 0.1884, 0.0342, 0.7621], ["O", 0.1905, 0.3636, 0.4547], ["O", 0.7617, 0.3297, 0.8593], ["O", 0.3928, 0.0119, 0.5813], ["Er", 0.3256, 0.9825, 0.7105], ["O", 0.0791, 0.9333, 0.3583], ["O", 0.672, 0.314, 0.3545], ["O", 0.8675, 0.8986, 0.8126], ["O", 0.175, 0.235, 0.3437], ["O", 0.8013, 0.2919, 0.4552], ["O", 0.124, 0.8947, 0.8674], ["O", 0.0558, 0.522, 0.475], ["O", 0.3165, 0.4433, 0.7745], ["Ti", 0.7458, 0.6661, 0.4767], ["Ti", 0.2355, 0.6636, 0.4932], ["Ti", 0.842, 0.6737, 0.6072], ["O", 0.6791, 0.0542, 0.5393], ["N", 0.5524, 0.642, 0.4879], ["O", 0.5157, 0.1438, 0.7485], ["O", 0.8578, 0.6108, 0.3343], ["Ti", 0.9077, 0.1576, 0.6948], ["Ti", 0.5448, 0.3216, 0.7245], ["O", 0.63, 0.9729, 0.8427], ["Ti", 0.0132, 0.3551, 0.4499], ["O", 0.9621, 0.2258, 0.517], ["O", 0.3069, 0.7232, 0.8576], ["O", 0.8176, 0.3428, 0.573], ["Ti", 0.1514, 0.7522, 0.8451], ["N", 0.549, 0.7463, 0.3235], ["O", 0.135, 0.1771, 0.8283], ["Ti", 0.2892, 0.2675, 0.4209], ["O", 0.9647, 0.326, 0.6479], ["Er", 0.0035, 0.0348, 0.5251], ["O", 0.2623, 0.5474, 0.5467], ["Er", 0.6903, 0.1629, 0.7964], ["Er", 0.466, 0.1127, 0.3407], ["Er", 0.1514, 0.5603, 0.6249], ["O", 0.3648, 0.6003, 0.6651], ["Ti", 0.8472, 0.1937, 0.5765], ["Ti", 0.0385, 0.003, 0.6542], ["Ti", 0.5169, 0.0493, 0.5171], ["O", 0.7611, 0.3798, 0.7457], ["O", 0.5685, 0.8109, 0.5954], ["O", 0.0898, 0.0919, 0.4387], ["Ti", 0.6857, 0.8491, 0.8409], ["O", 0.3694, 0.2563, 0.6938], ["O", 0.6896, 0.5409, 0.8412], ["O", 0.9199, 0.0642, 0.6124], ["O", 0.2959, 0.427, 0.2499], ["O", 0.4711, 0.8791, 0.706], ["O", 0.5648, 0.2434, 0.5281], ["O", 0.3357, 0.6537, 0.4256], ["O", 0.183, 0.7888, 0.6564], ["O", 0.5658, 0.7048, 0.7916], ["O", 0.2219, 0.8131, 0.4414], ["O", 0.9469, 0.7888, 0.4435], ["O", 0.9101, 0.6606, 0.766], ["O", 0.9933, 0.8614, 0.5864], ["Er", 0.3421, 0.6599, 0.7531], ["Ti", 0.5106, 0.622, 0.6182], ["Ti", 0.2875, 0.3889, 0.5292], ["O", 0.1915, 0.2346, 0.5693], ["O", 0.3771, 0.2023, 0.2835], ["Ti", 0.82, 0.5056, 0.8149], ["Ti", 0.159, 0.937, 0.4328], ["O", 0.3872, 0.8898, 0.3447], ["N", 0.6989, 0.6746, 0.3925], ["O", 0.1604, 0.7176, 0.5549], ["Ti", 0.3753, 0.3574, 0.2987], ["Ti", 0.0203, 0.0796, 0.3657], ["H", 0.1983, 0.3765, 0.2388], ["H", 0.6236, 0.4886, 0.2521], ["H", 0.5771, 0.69, 0.2976], ["H", 0.4641, 0.7471, 0.3066], ["H", 0.7881, 0.3381, 0.8988], ["H", 0.5797, 0.6641, 0.9082], ["H", 0.3962, 0.7944, 0.8728], ["H", 0.35, 0.492, 0.8927]]}, "structure_after_r2scan": {"lattice_angstrom": [[11.0, 0.0, 0.0], [-5.5, 9.526, 0.0], [0.0, 0.0, 23.546]], "sites_fractional": [["Mo", 0.1525, 0.6267, 0.0766], ["S", 0.8189, 0.2932, 0.01], ["S", 0.8195, 0.2938, 0.1428], ["Mo", 0.3194, 0.9603, 0.0769], ["S", 0.9865, 0.6279, 0.0103], ["S", 0.9859, 0.6262, 0.1431], ["Mo", 0.153, 0.1267, 0.0769], ["S", 0.8202, 0.7936, 0.0109], ["S", 0.8193, 0.7934, 0.1436], ["Mo", 0.3191, 0.4594, 0.0774], ["S", 0.9859, 0.1259, 0.0104], ["S", 0.9863, 0.1273, 0.1431], ["Mo", 0.4862, 0.7935, 0.0772], ["S", 0.1533, 0.4601, 0.0103], ["S", 0.1514, 0.4597, 0.1427], ["Mo", 0.486, 0.2932, 0.0765], ["S", 0.1526, 0.96, 0.0108], ["S", 0.1532, 0.9605, 0.1436], ["Mo", 0.6528, 0.627, 0.0769], ["S", 0.3192, 0.2934, 0.0103], ["S", 0.32, 0.2926, 0.1431], ["Mo", 0.8192, 0.9598, 0.077], ["S", 0.4847, 0.626, 0.0118], ["S", 0.486, 0.6265, 0.1437], ["Mo", 0.6525, 0.1266, 0.0768], ["S", 0.3196, 0.7937, 0.0104], ["S", 0.3189, 0.7932, 0.1432], ["Mo", 0.8196, 0.4604, 0.0763], ["S", 0.4858, 0.1263, 0.0103], ["S", 0.4862, 0.127, 0.1432], ["Mo", 0.9863, 0.7936, 0.0773], ["S", 0.6526, 0.4607, 0.0101], ["S", 0.653, 0.4597, 0.1427], ["Mo", 0.9858, 0.2932, 0.0763], ["S", 0.6526, 0.96, 0.0108], ["S", 0.6527, 0.9603, 0.1435], ["O", 0.8755, 0.1197, 0.3915], ["O", 0.977, 0.3794, 0.3716], ["N", 0.9165, 0.5753, 0.6483], ["O", 0.5099, 0.0631, 0.436], ["N", 0.6038, 0.8719, 0.4232], ["Er", 0.7618, 0.7434, 0.7324], ["Er", 0.4108, 0.2437, 0.5946], ["Ti", 0.2558, 0.2639, 0.7597], ["Ti", 0.8934, 0.7826, 0.3637], ["Ti", 0.5058, 0.501, 0.8099], ["Ti", 0.7919, 0.2563, 0.3766], ["O", 0.4343, 0.4359, 0.3789], ["Ti", 0.6158, 0.8406, 0.5064], ["O", 0.2225, 0.0459, 0.6361], ["Ti", 0.1973, 0.9003, 0.577], ["O", 0.6164, 0.332, 0.6468], ["O", 0.6693, 0.0888, 0.3317], ["Ti", 0.8074, 0.3837, 0.6535], ["O", 0.7235, 0.1353, 0.6509], ["O", 0.1254, 0.5754, 0.7172], ["N", 0.6908, 0.6763, 0.6406], ["Ti", 0.4134, 0.8686, 0.4124], ["O", 0.2037, 0.8082, 0.7676], ["O", 0.3194, 0.1217, 0.4042], ["O", 0.4425, 0.5192, 0.8823], ["O", 0.6923, 0.4796, 0.4424], ["O", 0.9973, 0.6024, 0.851], ["Ti", 0.7336, 0.4033, 0.5025], ["O", 0.7974, 0.8686, 0.5063], ["N", 0.7868, 0.5848, 0.5383], ["Ti", 0.6214, 0.9425, 0.6592], ["O", 0.4322, 0.8525, 0.5056], ["Ti", 0.703, 0.9485, 0.3549], ["O", 0.4293, 0.3106, 0.7981], ["Ti", 0.072, 0.0041, 0.8171], ["O", 0.4434, 0.4568, 0.582], ["O", 0.0808, 0.1695, 0.7022], ["O", 0.8853, 0.2192, 0.7576], ["O", 0.3785, 0.3149, 0.488], ["O", 0.7609, 0.9499, 0.7029], ["Ti", 0.5158, 0.6603, 0.4071], ["O", 0.1834, 0.9888, 0.5108], ["O", 0.8563, 0.9262, 0.3291], ["O", 0.9713, 0.8569, 0.6919], ["Ti", 0.6761, 0.5035, 0.3555], ["N", 0.5783, 0.4951, 0.2883], ["O", 0.6422, 0.776, 0.9081], ["Ti", 0.0495, 0.6885, 0.71], ["O", 0.5991, 0.5174, 0.737], ["O", 0.1919, 0.0459, 0.7586], ["O", 0.1955, 0.3719, 0.454], ["O", 0.7628, 0.3393, 0.8568], ["O", 0.3956, 0.0219, 0.5784], ["Er", 0.3268, 0.9904, 0.7093], ["O", 0.0812, 0.9434, 0.3563], ["O", 0.673, 0.3227, 0.3535], ["O", 0.8717, 0.9021, 0.81], ["O", 0.1787, 0.2453, 0.3438], ["O", 0.8055, 0.3025, 0.4534], ["O", 0.1321, 0.9082, 0.8644], ["O", 0.0631, 0.5302, 0.4744], ["O", 0.3217, 0.4556, 0.7693], ["Ti", 0.7507, 0.6782, 0.4749], ["Ti", 0.2427, 0.6715, 0.4926], ["Ti", 0.8474, 0.6857, 0.6055], ["O", 0.6843, 0.0649, 0.5354], ["N", 0.5563, 0.6533, 0.4881], ["O", 0.5158, 0.1515, 0.747], ["O", 0.8569, 0.6189, 0.3318], ["Ti", 0.9094, 0.1673, 0.6924], ["Ti", 0.5499, 0.3316, 0.7224], ["O", 0.6542, 0.9941, 0.8392], ["Ti", 0.0173, 0.3636, 0.4474], ["O", 0.9665, 0.2311, 0.5141], ["O", 0.3107, 0.7272, 0.8467], ["O", 0.8194, 0.3509, 0.5707], ["Ti", 0.1559, 0.7636, 0.8422], ["N", 0.5506, 0.7579, 0.3212], ["O", 0.1385, 0.1886, 0.8247], ["Ti", 0.293, 0.2765, 0.4199], ["O", 0.9679, 0.3373, 0.6449], ["Er", 0.0086, 0.0438, 0.5241], ["O", 0.2678, 0.5554, 0.5469], ["Er", 0.6926, 0.176, 0.7943], ["Er", 0.4708, 0.124, 0.3406], ["Er", 0.1612, 0.5763, 0.6242], ["O", 0.3727, 0.6154, 0.6625], ["Ti", 0.853, 0.2015, 0.5737], ["Ti", 0.0442, 0.0138, 0.6524], ["Ti", 0.5212, 0.06, 0.5145], ["O", 0.7588, 0.388, 0.745], ["O", 0.5758, 0.8242, 0.5938], ["O", 0.0913, 0.0985, 0.4378], ["Ti", 0.6913, 0.8582, 0.8396], ["O", 0.3733, 0.2669, 0.6912], ["O", 0.6925, 0.5551, 0.8387], ["O", 0.924, 0.0757, 0.6094], ["O", 0.292, 0.4333, 0.2514], ["O", 0.4712, 0.8882, 0.7053], ["O", 0.5671, 0.253, 0.5267], ["O", 0.3397, 0.6643, 0.4241], ["O", 0.1869, 0.7979, 0.6543], ["O", 0.5711, 0.7176, 0.7885], ["O", 0.226, 0.8233, 0.4401], ["O", 0.9493, 0.7947, 0.4405], ["O", 0.9072, 0.6661, 0.7614], ["O", 0.998, 0.8748, 0.5855], ["Er", 0.349, 0.6713, 0.7511], ["Ti", 0.5145, 0.6316, 0.6142], ["Ti", 0.289, 0.3925, 0.5292], ["O", 0.1946, 0.236, 0.5688], ["O", 0.3794, 0.2097, 0.2841], ["Ti", 0.8205, 0.5162, 0.8122], ["Ti", 0.1606, 0.9459, 0.4306], ["O", 0.389, 0.9018, 0.3425], ["N", 0.7011, 0.6849, 0.3916], ["O", 0.167, 0.7269, 0.5539], ["Ti", 0.3775, 0.3652, 0.2982], ["Ti", 0.0221, 0.0893, 0.3649], ["H", 0.1934, 0.4025, 0.2545], ["H", 0.626, 0.4972, 0.2509], ["H", 0.5771, 0.6999, 0.2956], ["H", 0.4641, 0.7563, 0.3048], ["H", 0.795, 0.3462, 0.8953], ["H", 0.5723, 0.6746, 0.908], ["H", 0.3577, 0.7177, 0.8796], ["H", 0.349, 0.4573, 0.8962]]}, "definitions": "The barrier for holes is the channel's valence edge less the insulator's, and that for electrons is the insulator's conduction edge less the channel's. By our own rule, the glass's valence edge passes over one filled level for every 20 anions, which in oxides usually puts it 0.2 to 0.7 eV under the highest, and with nitrogen can put it further. Its conduction edge passes over up to as many empty levels that are spread over fewer than ten atoms.", "run_times": ["r²SCAN and HSE06 on the channel in our DFT code, 2 runs (3 to 12 atoms): 8 to 30 s each on 16 vCPUs (AMD EPYC, Intel Xeon).", "melt, quench and vibrations of the glass with PET-MAD, 6 runs (104 atoms): 1,837 to 2,797 s each on 4 vCPUs (AMD EPYC).", "r²SCAN relaxation of the glass in our DFT code, 6 runs (104 atoms): 182 to 659 s each on 16 vCPUs (AMD EPYC).", "levels of the glass in our DFT code, once with HSE06 and twice with dielectric-dependent PBE0, 6 runs (104 atoms): 311 to 528 s each on 16 vCPUs (AMD EPYC, Intel Xeon).", "melt and quench of the film with PET-MAD, 16 runs (127 atoms): 792 to 2,170 s each on 4 vCPUs (AMD EPYC, Intel Xeon).", "relaxation of the sheet on the film with PET-MAD and D3, 16 runs (163 atoms): 271 to 661 s each on 4 vCPUs (AMD EPYC, Intel Xeon).", "r²SCAN+rVV10 relaxation of the stack in our DFT code, 16 runs (163 atoms): 82 to 175 s each on 16 vCPUs (AMD EPYC)."]}